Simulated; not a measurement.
{"formula": "KV3F9", "space_group": "Amm2", "property": "relaxed structure and formation energy", "method": {"name": "r²SCAN+U (U = 1 eV on V)", "program": "dft", "known_error": "On oxides and halides with a U in our tests, it missed measured formation enthalpies by 0.03 eV per atom and volumes by 1% on average. Its competing phases and elements may have used any of our builds. Put on one zero, their energies agreed within 0.13 meV per atom in nine of ten, but about one magnetic run in fifty ended in another state."}, "notes": ["A learned potential took the relaxation's first steps, and DFT finished it. No distortion of lower symmetry was looked for, except any that an order of spins or orbitals brings, so the crystal may be unstable against one.", "The hull is built from a list of measured and predicted phases of these elements, in the same method. Most of those were relaxed by a learned potential and then loosely by DFT, which in a few left the potential's cell as it was.", "The energies of the metals with a U, and of O₂, F₂ and Cl₂, each have a shift that is fitted to measured formation enthalpies.", "In our tests on fluorides of Cr and Co, the method favoured the metal's higher valence by about 0.2 eV per metal atom, which bears on the energy above the hull.", "The states at the Fermi level are averaged over about 0.1 eV.", "A label such as V1 counts that element's sites, in the structure's order.", "The formation energy is relative to bcc K, V's fitted energy and F₂'s fitted energy.", "r²SCAN+U can choose the wrong magnetic order, or give one to a crystal that really has none.", "With a U, an order of the d orbitals can distort a crystal far more than it really does."], "caution": "Some of these results are doubtful; see the notes after them.", "values": {"formation_energy_eV_per_atom": -3.16, "energy_above_hull_meV_per_atom": 3, "band_gap_eV": 0.0, "states_at_fermi_level_per_eV_per_atom": 0.25, "unenhanced_sommerfeld_coefficient_mJ_per_K2_per_mol_of_atoms": 0.59, "density_g_per_cm3": 3.15, "volume_Å3_per_atom": 14.73, "magnetic_order": "ferromagnetic", "kind_of_order_is_decided_in_this_method": true, "net_moment_μB_per_formula_unit": 7.0, "dimensions_of_bonding": 3, "is_polar": true, "nearest_neighbours_Å": {"V–F": 1.95, "K–F": 2.76}, "neighbours": {"K": "8 F (2 at 2.76, 4 at 3.08 and 2 at 3.15 Å) [4 more F at 3.61 Å]", "V1 and V2": "6 F at 1.95 to 2.02 Å [VF₆ octahedron, angles 82 to 97°]", "F1": "2 V at 1.95 Å (178° apart)", "F2 and F6": "2 V at 1.97 to 2.02 Å (141 to 143° apart) and 2 K at 2.76 to 3.08 Å", "F3 and F5": "2 V at 1.95 to 1.98 Å (144 to 145° apart)", "F4": "2 V at 1.96 Å (175° apart) and 1 K at 3.15 Å"}, "shortest_distances_of_other_pairs_Å": {"V–V": 3.74, "K–V": 3.78, "K–K": 3.91}, "lowest_mixture_of_other_formulas": [{"formula": "KV2F6", "space_group": "P-1", "share_of_atoms": 0.692, "formation_energy_eV_per_atom": -3.149, "structure_is_from": "our own calculations"}, {"formula": "VF3", "space_group": "R-3c", "share_of_atoms": 0.308, "formation_energy_eV_per_atom": -3.192}], "energy_above_that_mixture_meV_per_atom": 3}, "structure": {"cell": {"a": 3.909, "b": 7.566, "c": 12.944}, "sites": [["K", "2a", 0, 0, 0], ["V", "2b", 0.5, 0, 0.4509], ["V", "4e", 0.5, 0.2486, 0.7022], ["F", "2a", 0, 0, 0.4529], ["F", "2b", 0.5, 0, 0.15], ["F", "2b", 0.5, 0, 0.7495], ["F", "4d", 0, 0.243, 0.1974], ["F", "4e", 0.5, 0.1942, 0.3489], ["F", "4e", 0.5, 0.198, 0.5528]], "relaxed_in": "r²SCAN+U (U = 1 eV on V)", "before_relaxation": {"source": "a calculated one from the Alexandria database", "space_group": "P6/mmm", "cell": {"a": 7.637, "c": 3.977}, "sites": [["K", "1a", 0, 0, 0], ["V", "3g", 0.5, 0, 0.5], ["F", "3f", 0.5, 0, 0], ["F", "6m", 0.2006, 0.4012, 0.5]]}}, "notes_on_the_results": {"notes": ["The crystal's relaxation began in space group P6/mmm with 13 atoms in the primitive cell, and didn't keep that symmetry.", "Through its 6 F, each V shares corners with 6 V (V–F–V 141 to 178°). That count leaves out K.", "Another structure of this formula, one from Alexandria in space group P6/mmm, lies 2 meV per atom above the crystal, which counts as a tie, and has nearly the same volume.", "Occupations of the d shells' natural orbitals, out of 1 for each spin, with U = 1 eV on V: V1, majority 0.99, 0.98, 0.46, 0.16 × 2 and minority 0.14 × 2, 0.06, 0.05 × 2; V2, majority 0.99 × 2, 0.41, 0.18, 0.16 and minority 0.15, 0.14, 0.07, 0.06, 0.05.", "The electrons with a U may settle in several states, and this is the lowest that a search found in this cell. The orbitals with a U have less symmetry than the starting structure, and the atoms were free to follow.", "The crystal comes out as a metal with its U, which suits insulators: a U favours moments, and an order of charges or orbitals that would open a gap can be missed."]}, "run_times": {"relaxation_and_ground_state": ["The learned potential PET-OMat, first guess at the structure, which DFT may not use (13 atoms): 9 s on 4 vCPUs (AMD EPYC).", "r²SCAN+U single point, 14 runs: from 20 s (13 atoms, 54 k-points, spin-polarised) to 77 s (13 atoms, 144 k-points, spin-polarised, light settings) on 4 vCPUs (Intel Xeon), summing to 10 min.", "r²SCAN+U single point, 28 runs (spin-polarised): from 10 s (26 atoms, 5×5×5 k-mesh, light settings) to 5.0 min (26 atoms, 162 k-points, light settings) on 16 vCPUs (Intel Xeon), summing to 32 min.", "r²SCAN+U search for the lowest filling of the orbitals, 3 runs (spin-polarised, light settings): from 73 s (26 atoms, 8 k-points) to 12 min (13 atoms, 16 k-points) on 4 vCPUs (Intel Xeon), summing to 17 min.", "r²SCAN+U relaxation, 15 runs (spin-polarised): from 17 s (13 atoms, 250 k-points, 6 steps) to 6.1 min (26 atoms, 112 k-points, 13 steps) on 16 vCPUs (Intel Xeon), summing to 31 min.", "r²SCAN+U single point with band energies, 2 runs (13 atoms, 480 k-points, spin-polarised): 46 s (bands at 21 k-points) and 76 s (bands at 211 k-points) on 16 vCPUs (Intel Xeon).", "Together these used 19 vCPU-hours."]}}